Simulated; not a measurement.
{"material": "Cu₂Al₃ with Fe on 4 of 8 Cu sites", "family": "alloyed compounds of solder joints and wire bonds", "design": {"compound": "Cu2Al3", "pad_additive": "Fe", "pad_percent": 50, "solder_additive": "none", "solder_percent": 40}, "formula": "CuFeAl3", "started_from": "a structure of the plain compound from a list of calculated crystals, which a learned potential may have relaxed", "space_group_of_that_start": "P-3m1", "method": "r²SCAN, at 0 K, with the cell and atoms relaxed and without spin–orbit coupling", "check_against_measurements": {"summary": "For plain compounds the change of volume passed its check against diffraction, where differences between two missed by 1.6 percentage points (root mean square, 106 crystals), or 2.1 for those of Fe and Co (19). So did an additive's effect on it in alloys without Fe or Co, missing by 0.8 in 10 series. The heat was compared with calorimetry on 52 crystals, and on 11 additions, whose effects it missed by 3.7 kJ for each mole of atoms, against a bar of 2.5, and the energy above rivals is unchecked.", "properties": {"change of volume": {"bar": "missed, with an error in an additive's effect of 1.01 percentage points in alloys with Fe or Co, the only ones that missed, against a bar of 1 and 1.7 for predicting no change", "least_change_taken_as_resolved": "2.2 percentage points"}, "heat of reaction": {"bar": "missed, with an error in a change of 11 kJ for each mole of atoms, against a bar of 8 and 27 for predicting no change", "least_change_taken_as_resolved": "11.1 kJ/mol of atoms"}}}, "warnings": "The compound is in the lowest of the ordered structures that were tried, which isn't always the one that is known, and it may form only when hot or under pressure. Most measured compounds of Cu, Ni, Fe and Co give out more heat than is calculated, so a positive heat needn't mean that one doesn't form. The rivals are the elements and a list of binary compounds, calculated in the same way, with no solid solutions or ternary compounds. Phonons aren't tested.", "volume_change_on_forming_from_the_solid_elements_percent": 1.1, "heat_of_formation_kJ_per_mole_of_atoms": -20.08, "energy_above_its_rivals_kJ_per_mole_of_atoms": -0.36, "rivals_lowest_mixture_by_shares_of_the_atoms": {"CuAl": 0.4, "Fe3Al": 0.114, "Fe4Al13": 0.486}, "largest_move_of_an_atom_on_relaxing_angstrom": 0.09, "largest_strain_of_the_cells_shape_percent": 0.2, "passes_the_test_of_stability": true, "test_of_stability": "On relaxing, no atom moves by over 0.6 Å and the cell's shape strains by at most 12%. The crystal also lies at most 5 kJ for each mole of atoms above its rivals, or, if the compound without additives already lies above its own rivals, at most 5 kJ more than that.", "volume_cubic_angstrom_per_atom": 14.344, "density_g_per_cm3": 4.638, "structure_before_relaxing": {"cell_angstrom": [[4.0459, 0.0, 0.0], [-2.023, 3.5039, 0.0], [0.0, 0.0, 4.9187]], "symbols": ["Al", "Al", "Al", "Cu", "Fe"], "fractional_positions": [[0.0, 0.0, -0.0], [0.66667, 0.33333, 0.64746], [0.33333, 0.66667, 0.35254], [0.66667, 0.33333, 0.15684], [0.33333, 0.66667, 0.84316]]}, "structure_after_relaxing": {"cell_angstrom": [[4.0887, -0.0, 0.0], [-2.0444, 3.5409, 0.0], [0.0, 0.0, 4.9538]], "symbols": ["Al", "Al", "Al", "Cu", "Fe"], "fractional_positions": [[0.0, 0.0, -0.01734], [0.66667, 0.33333, 0.65349], [0.33333, 0.66667, 0.35784], [0.66667, 0.33333, 0.15032], [0.33333, 0.66667, 0.85568]]}, "additives_sites": "One ordered arrangement, the lowest that the learned potential PET-MAD found on relaxing candidates. It also gave the starting volume.", "moments_from_a_parallel_start_bohr_magnetons": [-0.04, -0.03, -0.04, -0.02, 1.62], "unused_percentage": "Where the design's additive is \"none\", nothing is added, and the percentage beside it has no effect.", "run_times": ["search of arrangements with the learned potential PET-MAD (20 atoms): 49 s on 16 vCPUs (Intel Xeon).", "r²SCAN relaxation of the cell, 2 runs (5 atoms): 574 to 668 s each on 4 vCPUs (Intel Xeon).", "r²SCAN relaxation of the cell, 2 runs (5 atoms): 144 to 154 s each on 16 vCPUs (AMD EPYC)."]}